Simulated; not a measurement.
{"series": "Short-range repulsion between Re and another atom", "what_changes": "the other atom's element", "about": "These values are gathered from the members' own records, and the series may have further members that aren't given here. A pair of members is compared in the methods that have both. The methods disagree on it if two put it in opposite orders, each by more than any stated margin, and it's otherwise too close to tell if one is within that margin. Signs are counted likewise. A percentage is null where the mean size is within the margin. Agreement between methods doesn't show that they're right.", "quantities": [{"quantity": "the closest approach at 10 eV, in Å", "methods_and_checks": [{"for": ["H", "He", "Li", "Be", "B", "C", "N", "O", "F", "Ne", "Na", "Mg", "Al", "Si", "P", "S", "Cl", "Ar", "K", "Ca", "Sc", "Ti", "V", "Cr", "Mn", "Fe", "Co", "Ni", "Cu", "Zn", "Ga", "Ge", "As", "Se", "Br", "Kr", "Rb", "Sr", "Y", "Zr", "Nb", "Mo", "Ru", "Rh", "Pd", "Ag", "Cd", "In", "Sn", "Sb", "Te", "I", "Xe", "Cs", "Ba", "La", "Lu", "Hf", "Ta", "W", "Re", "Os", "Ir", "Pt", "Au", "Hg", "Tl", "Pb", "Bi"], "about": "All-electron calculations in PySCF, spin-unrestricted, with scalar relativity (spin-free X2C), Gaussian nuclei, density fitting and no spin–orbit coupling. The basis is Dyall's uncontracted all-electron triple-zeta one, to which we added even-tempered diffuse functions, and d and f functions in its gaps. It has no counterpoise correction. Of the functionals, r²SCAN is the main one, and only ωB97M-V has a term for dispersion. At each distance r²SCAN searched the spins and the numbers of filled σ, π, δ and φ orbitals, in the like double-zeta basis, with real orbitals and the symmetry C2v. It moved one electron at a time, tried the neighbouring distances' configurations and orbitals, and tried opposite spins on the two atoms. The other methods ranked up to twelve of its configurations within 2 eV of its lowest, in that basis. Its own lowest few and each of theirs were then run in the triple-zeta basis, where each method gives its lowest. They all start from r²SCAN's orbitals, so they can miss a state that it puts higher or lacks, as where Hartree–Fock would part the two spins further, or slide into another of the same symmetry. No solution's stability was tested, so one may be a saddle point, and too high. For each free atom, up to eight within 2 eV were run in every method. A d-block atom was also run from every high-spin filling of its s and d orbitals, and of their hybrids. Under about 100 eV, Hartree–Fock then made a like search of its own for the pair, and gives the lower of its two results. MP2 and CCSD(T) weren't run on that search's states. The turning point of a head-on collision with that energy in the centre-of-mass frame, by interpolating each method's energies. MP2 and CCSD(T) freeze the inner shells of heavy pairs. Hartree–Fock has no correlation, so it's also tallied apart. Pairs of noble gases missed our check against 26 curves of 14 pairs, which were fitted to the scattering of fast beams between 1954 and 1974, and mostly come from one review (Leonas, Sov. Phys. Usp. 15, 266 (1973)). At the middles of those curves, from 0.4 to 78 eV, r²SCAN's closest approach is off by a mean 5.4% (the mark was 5%, the signed mean is +3.7% and the worst 13%), CCSD(T)'s by 5.4% and the ZBL formula's by 9.7%. In its changes between pairs, of a mean 0.61 Å, r²SCAN is off by 21% (the mark was a third), with the right sign in 219 of the 222 over 0.1 Å. Other pairs are unchecked."}, {"for": ["Tc"], "about": "All-electron calculations in PySCF, spin-unrestricted, with scalar relativity (spin-free X2C), Gaussian nuclei, density fitting and no spin–orbit coupling. The basis is Dyall's uncontracted all-electron triple-zeta one, to which we added even-tempered diffuse functions, and d and f functions in its gaps. It has no counterpoise correction. Of the functionals, r²SCAN is the main one, and only ωB97M-V has a term for dispersion. At each distance r²SCAN searched the spins and the numbers of filled σ, π, δ and φ orbitals, in the like double-zeta basis, with real orbitals and the symmetry C2v. It moved one electron at a time, tried the neighbouring distances' configurations and orbitals, and tried opposite spins on the two atoms. The other methods ranked up to twelve of its configurations within 2 eV of its lowest, in that basis. Its own lowest few and each of theirs were then run in the triple-zeta basis, where each method gives its lowest. They all start from r²SCAN's orbitals, so they can miss a state that it puts higher or lacks, as where Hartree–Fock would part the two spins further, or slide into another of the same symmetry. No solution's stability was tested, so one may be a saddle point, and too high. For each free atom, up to eight within 2 eV were run in every method. A d-block atom was also run from every high-spin filling of its s and d orbitals, and of their hybrids. Under about 100 eV, Hartree–Fock then made a like search of its own for the pair, and gives the lower of its two results. MP2 and CCSD(T) weren't run on that search's states. Since r²SCAN doesn't keep Tc's d⁵s², every method, with MP2 and CCSD(T), was also run under about 15 eV from the free atoms' Hartree–Fock orbitals, with Tc in that state and any spins opposed, and gives its lowest result. The turning point of a head-on collision with that energy in the centre-of-mass frame, by interpolating each method's energies. MP2 and CCSD(T) freeze the inner shells of heavy pairs. Hartree–Fock has no correlation, so it's also tallied apart. Pairs of noble gases missed our check against 26 curves of 14 pairs, which were fitted to the scattering of fast beams between 1954 and 1974, and mostly come from one review (Leonas, Sov. Phys. Usp. 15, 266 (1973)). At the middles of those curves, from 0.4 to 78 eV, r²SCAN's closest approach is off by a mean 5.4% (the mark was 5%, the signed mean is +3.7% and the worst 13%), CCSD(T)'s by 5.4% and the ZBL formula's by 9.7%. In its changes between pairs, of a mean 0.61 Å, r²SCAN is off by 21% (the mark was a third), with the right sign in 219 of the 222 over 0.1 Å. Other pairs are unchecked."}], "members": [{"member": "H", "r²SCAN": 0.953, "LDA": 0.945, "PBE0": 0.955, "ωB97M-V": 0.956, "Hartree–Fock": 0.985, "MP2": 0.954, "CCSD(T)": 0.956}, {"member": "He", "r²SCAN": 1.16, "LDA": 1.133, "PBE0": 1.159, "ωB97M-V": 1.165, "Hartree–Fock": 1.211, "MP2": 1.166, "CCSD(T)": 1.167}, {"member": "Li", "r²SCAN": 1.246, "LDA": 1.206, "PBE0": 1.247, "ωB97M-V": 1.249, "Hartree–Fock": 1.344, "MP2": 1.249, "CCSD(T)": 1.252}, {"member": "Be", "r²SCAN": 1.272, "LDA": 1.248, "PBE0": 1.28, "ωB97M-V": 1.293, "Hartree–Fock": 1.346, "MP2": 1.288, "CCSD(T)": 1.297}, {"member": "B", "r²SCAN": 1.221, "LDA": 1.199, "PBE0": 1.223, "ωB97M-V": 1.228, "Hartree–Fock": 1.282, "MP2": 1.223, "CCSD(T)": 1.236}, {"member": "C", "r²SCAN": 1.178, "LDA": 1.16, "PBE0": 1.179, "ωB97M-V": 1.184, "Hartree–Fock": 1.225, "MP2": 1.178, "CCSD(T)": 1.188}, {"member": "N", "r²SCAN": 1.181, "LDA": 1.161, "PBE0": 1.182, "ωB97M-V": 1.185, "Hartree–Fock": 1.242, "MP2": 1.179, "CCSD(T)": 1.188}, {"member": "O", "r²SCAN": 1.191, "LDA": 1.169, "PBE0": 1.194, "ωB97M-V": 1.197, "Hartree–Fock": 1.251, "MP2": 1.188, "CCSD(T)": 1.197}, {"member": "F", "r²SCAN": 1.274, "LDA": 1.242, "PBE0": 1.275, "ωB97M-V": 1.278, "Hartree–Fock": 1.334, "MP2": 1.269, "CCSD(T)": 1.276}, {"member": "Ne", "r²SCAN": 1.487, "LDA": 1.464, "PBE0": 1.496, "ωB97M-V": 1.503, "Hartree–Fock": 1.533, "MP2": 1.504, "CCSD(T)": 1.505}, {"member": "Na", "r²SCAN": 1.569, "LDA": 1.532, "PBE0": 1.576, "ωB97M-V": 1.579, "Hartree–Fock": 1.649, "MP2": 1.582, "CCSD(T)": 1.579}, {"member": "Mg", "r²SCAN": 1.592, "LDA": 1.568, "PBE0": 1.605, "ωB97M-V": 1.621, "Hartree–Fock": 1.684, "MP2": 1.618, "CCSD(T)": 1.621}, {"member": "Al", "r²SCAN": 1.537, "LDA": 1.52, "PBE0": 1.547, "ωB97M-V": 1.558, "Hartree–Fock": 1.611, "MP2": 1.561, "CCSD(T)": 1.566}, {"member": "Si", "r²SCAN": 1.501, "LDA": 1.474, "PBE0": 1.505, "ωB97M-V": 1.509, "Hartree–Fock": 1.578, "MP2": 1.504, "CCSD(T)": 1.517}, {"member": "P", "r²SCAN": 1.481, "LDA": 1.453, "PBE0": 1.484, "ωB97M-V": 1.486, "Hartree–Fock": 1.565, "MP2": 1.478, "CCSD(T)": 1.491}, {"member": "S", "r²SCAN": 1.471, "LDA": 1.443, "PBE0": 1.476, "ωB97M-V": 1.481, "Hartree–Fock": 1.553, "MP2": 1.464, "CCSD(T)": 1.48}, {"member": "Cl", "r²SCAN": 1.518, "LDA": 1.49, "PBE0": 1.52, "ωB97M-V": 1.528, "Hartree–Fock": 1.583, "MP2": 1.516, "CCSD(T)": 1.53}, {"member": "Ar", "r²SCAN": 1.659, "LDA": 1.62, "PBE0": 1.666, "ωB97M-V": 1.681, "Hartree–Fock": 1.739, "MP2": 1.668, "CCSD(T)": 1.684}, {"member": "K", "r²SCAN": 1.633, "LDA": 1.589, "PBE0": 1.641, "ωB97M-V": 1.653, "Hartree–Fock": 1.778, "MP2": 1.642, "CCSD(T)": 1.661}, {"member": "Ca", "r²SCAN": 1.55, "LDA": 1.513, "PBE0": 1.565, "ωB97M-V": 1.585, "Hartree–Fock": 1.713, "MP2": 1.573, "CCSD(T)": 1.605}, {"member": "Sc", "r²SCAN": 1.457, "LDA": 1.419, "PBE0": 1.466, "ωB97M-V": 1.482, "Hartree–Fock": 1.609, "MP2": 1.43, "CCSD(T)": 1.476}, {"member": "Ti", "r²SCAN": 1.404, "LDA": 1.367, "PBE0": 1.41, "ωB97M-V": 1.424, "Hartree–Fock": 1.58, "MP2": 1.366, "CCSD(T)": 1.413}, {"member": "V", "r²SCAN": 1.384, "LDA": 1.348, "PBE0": 1.393, "ωB97M-V": 1.402, "Hartree–Fock": 1.567, "MP2": 1.327, "CCSD(T)": 1.384}, {"member": "Cr", "r²SCAN": 1.414, "LDA": 1.37, "PBE0": 1.429, "ωB97M-V": 1.436, "Hartree–Fock": 1.62, "MP2": 1.332, "CCSD(T)": 1.41}, {"member": "Mn", "r²SCAN": 1.428, "LDA": 1.382, "PBE0": 1.45, "ωB97M-V": 1.467, "Hartree–Fock": 1.696, "MP2": 1.379, "CCSD(T)": 1.465}, {"member": "Fe", "r²SCAN": 1.425, "LDA": 1.382, "PBE0": 1.447, "ωB97M-V": 1.461, "Hartree–Fock": 1.695, "MP2": 1.385, "CCSD(T)": 1.46}, {"member": "Co", "r²SCAN": 1.452, "LDA": 1.408, "PBE0": 1.474, "ωB97M-V": 1.488, "Hartree–Fock": 1.707, "MP2": 1.42, "CCSD(T)": 1.487}, {"member": "Ni", "r²SCAN": 1.483, "LDA": 1.451, "PBE0": 1.502, "ωB97M-V": 1.517, "Hartree–Fock": 1.686, "MP2": 1.48, "CCSD(T)": 1.515}, {"member": "Cu", "r²SCAN": 1.555, "LDA": 1.532, "PBE0": 1.576, "ωB97M-V": 1.588, "Hartree–Fock": 1.652, "MP2": 1.581, "CCSD(T)": 1.591}, {"member": "Zn", "r²SCAN": 1.632, "LDA": 1.609, "PBE0": 1.651, "ωB97M-V": 1.668, "Hartree–Fock": 1.725, "MP2": 1.672, "CCSD(T)": 1.672}, {"member": "Ga", "r²SCAN": 1.604, "LDA": 1.586, "PBE0": 1.617, "ωB97M-V": 1.631, "Hartree–Fock": 1.685, "MP2": 1.625, "CCSD(T)": 1.631}, {"member": "Ge", "r²SCAN": 1.59, "LDA": 1.564, "PBE0": 1.598, "ωB97M-V": 1.612, "Hartree–Fock": 1.675, "MP2": 1.589, "CCSD(T)": 1.603}, {"member": "As", "r²SCAN": 1.585, "LDA": 1.554, "PBE0": 1.59, "ωB97M-V": 1.596, "Hartree–Fock": 1.679, "MP2": 1.597, "CCSD(T)": 1.605}, {"member": "Se", "r²SCAN": 1.587, "LDA": 1.557, "PBE0": 1.593, "ωB97M-V": 1.601, "Hartree–Fock": 1.666, "MP2": 1.594, "CCSD(T)": 1.606}, {"member": "Br", "r²SCAN": 1.635, "LDA": 1.608, "PBE0": 1.637, "ωB97M-V": 1.645, "Hartree–Fock": 1.7, "MP2": 1.644, "CCSD(T)": 1.652}, {"member": "Kr", "r²SCAN": 1.766, "LDA": 1.728, "PBE0": 1.772, "ωB97M-V": 1.784, "Hartree–Fock": 1.842, "MP2": 1.773, "CCSD(T)": 1.79}, {"member": "Rb", "r²SCAN": 1.738, "LDA": 1.697, "PBE0": 1.742, "ωB97M-V": 1.754, "Hartree–Fock": 1.87, "MP2": 1.739, "CCSD(T)": 1.76}, {"member": "Sr", "r²SCAN": 1.675, "LDA": 1.64, "PBE0": 1.683, "ωB97M-V": 1.703, "Hartree–Fock": 1.811, "MP2": 1.665, "CCSD(T)": 1.704}, {"member": "Y", "r²SCAN": 1.583, "LDA": 1.548, "PBE0": 1.587, "ωB97M-V": 1.602, "Hartree–Fock": 1.703, "MP2": 1.568, "CCSD(T)": 1.603}, {"member": "Zr", "r²SCAN": 1.525, "LDA": 1.492, "PBE0": 1.525, "ωB97M-V": 1.538, "Hartree–Fock": 1.641, "MP2": 1.504, "CCSD(T)": 1.536}, {"member": "Nb", "r²SCAN": 1.503, "LDA": 1.469, "PBE0": 1.505, "ωB97M-V": 1.512, "Hartree–Fock": 1.618, "MP2": 1.472, "CCSD(T)": 1.5}, {"member": "Mo", "r²SCAN": 1.52, "LDA": 1.481, "PBE0": 1.524, "ωB97M-V": 1.529, "Hartree–Fock": 1.671, "MP2": 1.47, "CCSD(T)": 1.514}, {"member": "Tc", "r²SCAN": 1.517, "LDA": 1.482, "PBE0": 1.523, "ωB97M-V": 1.533, "Hartree–Fock": 1.682, "MP2": 1.497, "CCSD(T)": 1.535}, {"member": "Ru", "r²SCAN": 1.525, "LDA": 1.49, "PBE0": 1.531, "ωB97M-V": 1.538, "Hartree–Fock": 1.677, "MP2": 1.512, "CCSD(T)": 1.54}, {"member": "Rh", "r²SCAN": 1.556, "LDA": 1.521, "PBE0": 1.563, "ωB97M-V": 1.57, "Hartree–Fock": 1.697, "MP2": 1.547, "CCSD(T)": 1.571}, {"member": "Pd", "r²SCAN": 1.629, "LDA": 1.599, "PBE0": 1.645, "ωB97M-V": 1.663, "Hartree–Fock": 1.732, "MP2": 1.642, "CCSD(T)": 1.654}, {"member": "Ag", "r²SCAN": 1.727, "LDA": 1.695, "PBE0": 1.742, "ωB97M-V": 1.757, "Hartree–Fock": 1.807, "MP2": 1.746, "CCSD(T)": 1.758}, {"member": "Cd", "r²SCAN": 1.802, "LDA": 1.773, "PBE0": 1.817, "ωB97M-V": 1.834, "Hartree–Fock": 1.882, "MP2": 1.839, "CCSD(T)": 1.843}, {"member": "In", "r²SCAN": 1.771, "LDA": 1.746, "PBE0": 1.782, "ωB97M-V": 1.798, "Hartree–Fock": 1.853, "MP2": 1.797, "CCSD(T)": 1.799}, {"member": "Sn", "r²SCAN": 1.756, "LDA": 1.724, "PBE0": 1.763, "ωB97M-V": 1.773, "Hartree–Fock": 1.845, "MP2": 1.777, "CCSD(T)": 1.776}, {"member": "Sb", "r²SCAN": 1.752, "LDA": 1.716, "PBE0": 1.756, "ωB97M-V": 1.764, "Hartree–Fock": 1.854, "MP2": 1.745, "CCSD(T)": 1.76}, {"member": "Te", "r²SCAN": 1.751, "LDA": 1.714, "PBE0": 1.755, "ωB97M-V": 1.764, "Hartree–Fock": 1.828, "MP2": 1.736, "CCSD(T)": 1.757}, {"member": "I", "r²SCAN": 1.778, "LDA": 1.747, "PBE0": 1.779, "ωB97M-V": 1.789, "Hartree–Fock": 1.849, "MP2": 1.79, "CCSD(T)": 1.798}, {"member": "Xe", "r²SCAN": 1.882, "LDA": 1.841, "PBE0": 1.885, "ωB97M-V": 1.897, "Hartree–Fock": 1.964, "MP2": 1.898, "CCSD(T)": 1.909}, {"member": "Cs", "r²SCAN": 1.822, "LDA": 1.783, "PBE0": 1.826, "ωB97M-V": 1.836, "Hartree–Fock": 1.954, "MP2": 1.833, "CCSD(T)": 1.849}, {"member": "Ba", "r²SCAN": 1.73, "LDA": 1.701, "PBE0": 1.741, "ωB97M-V": 1.758, "Hartree–Fock": 1.865, "MP2": 1.73, "CCSD(T)": 1.763}, {"member": "La", "r²SCAN": 1.633, "LDA": 1.599, "PBE0": 1.639, "ωB97M-V": 1.648, "Hartree–Fock": 1.762, "MP2": 1.622, "CCSD(T)": 1.657}, {"member": "Lu", "r²SCAN": 1.605, "LDA": 1.569, "PBE0": 1.617, "ωB97M-V": 1.633, "Hartree–Fock": 1.729, "MP2": 1.583, "CCSD(T)": 1.63}, {"member": "Hf", "r²SCAN": 1.561, "LDA": 1.53, "PBE0": 1.569, "ωB97M-V": 1.586, "Hartree–Fock": 1.686}, {"member": "Ta", "r²SCAN": 1.537, "LDA": 1.507, "PBE0": 1.543, "ωB97M-V": 1.558, "Hartree–Fock": 1.651}, {"member": "W", "r²SCAN": 1.549, "LDA": 1.512, "PBE0": 1.554, "ωB97M-V": 1.56, "Hartree–Fock": 1.691}, {"member": "Re", "r²SCAN": 1.563, "LDA": 1.53, "PBE0": 1.573, "ωB97M-V": 1.589, "Hartree–Fock": 1.73, "MP2": 1.546, "CCSD(T)": 1.585}, {"member": "Os", "r²SCAN": 1.565, "LDA": 1.534, "PBE0": 1.572, "ωB97M-V": 1.586, "Hartree–Fock": 1.706, "MP2": 1.553, "CCSD(T)": 1.585}, {"member": "Ir", "r²SCAN": 1.59, "LDA": 1.556, "PBE0": 1.597, "ωB97M-V": 1.608, "Hartree–Fock": 1.716, "MP2": 1.583, "CCSD(T)": 1.608}, {"member": "Pt", "r²SCAN": 1.638, "LDA": 1.606, "PBE0": 1.649, "ωB97M-V": 1.661, "Hartree–Fock": 1.742, "MP2": 1.637, "CCSD(T)": 1.658}, {"member": "Au", "r²SCAN": 1.732, "LDA": 1.702, "PBE0": 1.747, "ωB97M-V": 1.759, "Hartree–Fock": 1.816, "MP2": 1.752, "CCSD(T)": 1.761}, {"member": "Hg", "r²SCAN": 1.847, "LDA": 1.814, "PBE0": 1.859, "ωB97M-V": 1.87, "Hartree–Fock": 1.916, "MP2": 1.871, "CCSD(T)": 1.88}, {"member": "Tl", "r²SCAN": 1.827, "LDA": 1.792, "PBE0": 1.836, "ωB97M-V": 1.849, "Hartree–Fock": 1.906, "MP2": 1.852, "CCSD(T)": 1.853}, {"member": "Pb", "r²SCAN": 1.814, "LDA": 1.777, "PBE0": 1.819, "ωB97M-V": 1.829, "Hartree–Fock": 1.902, "MP2": 1.835, "CCSD(T)": 1.831}, {"member": "Bi", "r²SCAN": 1.819, "LDA": 1.777, "PBE0": 1.82, "ωB97M-V": 1.829, "Hartree–Fock": 1.92, "MP2": 1.821, "CCSD(T)": 1.833}], "agreement": {"margin": 0.005, "all methods but Hartree–Fock": {"on_each_member's_sign": {"agree": 70, "disagree": 0}, "on_each_pair's_order": {"agree": 2271, "disagree": 61, "too_close_to_tell": 83}}, "all methods": {"on_each_member's_sign": {"agree": 70, "disagree": 0}, "on_each_pair's_order": {"agree": 2057, "disagree": 260, "too_close_to_tell": 98}}, "LDA against r²SCAN": {"on_each_member's_sign": {"agree": 70, "disagree": 0}, "on_each_pair's_order": {"agree": 2334, "disagree": 2, "too_close_to_tell": 79}, "mean_difference": -0.032, "mean_absolute_difference_as_percent_of_the_mean_size": 2.1, "mean_absolute_difference_in_changes_between_members_as_percent_of_their_mean_size": 4.0}, "PBE0 against r²SCAN": {"on_each_member's_sign": {"agree": 70, "disagree": 0}, "on_each_pair's_order": {"agree": 2338, "disagree": 2, "too_close_to_tell": 75}, "mean_difference": 0.00787, "mean_absolute_difference_as_percent_of_the_mean_size": 0.5, "mean_absolute_difference_in_changes_between_members_as_percent_of_their_mean_size": 3.1}, "ωB97M-V against r²SCAN": {"on_each_member's_sign": {"agree": 70, "disagree": 0}, "on_each_pair's_order": {"agree": 2324, "disagree": 10, "too_close_to_tell": 81}, "mean_difference": 0.0186, "mean_absolute_difference_as_percent_of_the_mean_size": 1.2, "mean_absolute_difference_in_changes_between_members_as_percent_of_their_mean_size": 5.3}, "MP2 against r²SCAN": {"on_each_member's_sign": {"agree": 67, "disagree": 0}, "on_each_pair's_order": {"agree": 2100, "disagree": 35, "too_close_to_tell": 76}, "mean_difference": -0.00134, "mean_absolute_difference_as_percent_of_the_mean_size": 1.1, "mean_absolute_difference_in_changes_between_members_as_percent_of_their_mean_size": 11.7}, "CCSD(T) against r²SCAN": {"on_each_member's_sign": {"agree": 67, "disagree": 0}, "on_each_pair's_order": {"agree": 2116, "disagree": 14, "too_close_to_tell": 81}, "mean_difference": 0.0196, "mean_absolute_difference_as_percent_of_the_mean_size": 1.3, "mean_absolute_difference_in_changes_between_members_as_percent_of_their_mean_size": 6.2}, "Hartree–Fock against r²SCAN": {"on_each_member's_sign": {"agree": 70, "disagree": 0}, "on_each_pair's_order": {"agree": 2115, "disagree": 187, "too_close_to_tell": 113}, "mean_difference": 0.111, "mean_absolute_difference_as_percent_of_the_mean_size": 7.1, "mean_absolute_difference_in_changes_between_members_as_percent_of_their_mean_size": 25.7}}}, {"quantity": "the closest approach at 100 eV, in Å", "methods_and_checks": [{"for": ["H", "He", "Li", "Be", "B", "C", "N", "O", "F", "Ne", "Na", "Mg", "Al", "Si", "P", "S", "Cl", "Ar", "K", "Ca", "Sc", "Ti", "V", "Cr", "Mn", "Fe", "Co", "Ni", "Cu", "Zn", "Ga", "Ge", "As", "Se", "Br", "Kr", "Rb", "Sr", "Y", "Zr", "Nb", "Mo", "Ru", "Rh", "Pd", "Ag", "Cd", "In", "Sn", "Sb", "Te", "I", "Xe", "Cs", "Ba", "La", "Lu", "Hf", "Ta", "W", "Re", "Os", "Ir", "Pt", "Au", "Hg", "Tl", "Pb", "Bi"], "about": "All-electron calculations in PySCF, spin-unrestricted, with scalar relativity (spin-free X2C), Gaussian nuclei, density fitting and no spin–orbit coupling. The basis is Dyall's uncontracted all-electron triple-zeta one, to which we added even-tempered diffuse functions, and d and f functions in its gaps. It has no counterpoise correction. Of the functionals, r²SCAN is the main one, and only ωB97M-V has a term for dispersion. At each distance r²SCAN searched the spins and the numbers of filled σ, π, δ and φ orbitals, in the like double-zeta basis, with real orbitals and the symmetry C2v. It moved one electron at a time, tried the neighbouring distances' configurations and orbitals, and tried opposite spins on the two atoms. The other methods ranked up to twelve of its configurations within 2 eV of its lowest, in that basis. Its own lowest few and each of theirs were then run in the triple-zeta basis, where each method gives its lowest. They all start from r²SCAN's orbitals, so they can miss a state that it puts higher or lacks, as where Hartree–Fock would part the two spins further, or slide into another of the same symmetry. No solution's stability was tested, so one may be a saddle point, and too high. For each free atom, up to eight within 2 eV were run in every method. A d-block atom was also run from every high-spin filling of its s and d orbitals, and of their hybrids. Under about 100 eV, Hartree–Fock then made a like search of its own for the pair, and gives the lower of its two results. MP2 and CCSD(T) weren't run on that search's states. The turning point of a head-on collision with that energy in the centre-of-mass frame, by interpolating each method's energies. MP2 and CCSD(T) freeze the inner shells of heavy pairs. Hartree–Fock has no correlation, so it's also tallied apart. Pairs of noble gases missed our check against 26 curves of 14 pairs, which were fitted to the scattering of fast beams between 1954 and 1974, and mostly come from one review (Leonas, Sov. Phys. Usp. 15, 266 (1973)). At the middles of those curves, from 0.4 to 78 eV, r²SCAN's closest approach is off by a mean 5.4% (the mark was 5%, the signed mean is +3.7% and the worst 13%), CCSD(T)'s by 5.4% and the ZBL formula's by 9.7%. In its changes between pairs, of a mean 0.61 Å, r²SCAN is off by 21% (the mark was a third), with the right sign in 219 of the 222 over 0.1 Å. Other pairs are unchecked."}, {"for": ["Tc"], "about": "All-electron calculations in PySCF, spin-unrestricted, with scalar relativity (spin-free X2C), Gaussian nuclei, density fitting and no spin–orbit coupling. The basis is Dyall's uncontracted all-electron triple-zeta one, to which we added even-tempered diffuse functions, and d and f functions in its gaps. It has no counterpoise correction. Of the functionals, r²SCAN is the main one, and only ωB97M-V has a term for dispersion. At each distance r²SCAN searched the spins and the numbers of filled σ, π, δ and φ orbitals, in the like double-zeta basis, with real orbitals and the symmetry C2v. It moved one electron at a time, tried the neighbouring distances' configurations and orbitals, and tried opposite spins on the two atoms. The other methods ranked up to twelve of its configurations within 2 eV of its lowest, in that basis. Its own lowest few and each of theirs were then run in the triple-zeta basis, where each method gives its lowest. They all start from r²SCAN's orbitals, so they can miss a state that it puts higher or lacks, as where Hartree–Fock would part the two spins further, or slide into another of the same symmetry. No solution's stability was tested, so one may be a saddle point, and too high. For each free atom, up to eight within 2 eV were run in every method. A d-block atom was also run from every high-spin filling of its s and d orbitals, and of their hybrids. Under about 100 eV, Hartree–Fock then made a like search of its own for the pair, and gives the lower of its two results. MP2 and CCSD(T) weren't run on that search's states. Since r²SCAN doesn't keep Tc's d⁵s², every method, with MP2 and CCSD(T), was also run under about 15 eV from the free atoms' Hartree–Fock orbitals, with Tc in that state and any spins opposed, and gives its lowest result. The turning point of a head-on collision with that energy in the centre-of-mass frame, by interpolating each method's energies. MP2 and CCSD(T) freeze the inner shells of heavy pairs. Hartree–Fock has no correlation, so it's also tallied apart. Pairs of noble gases missed our check against 26 curves of 14 pairs, which were fitted to the scattering of fast beams between 1954 and 1974, and mostly come from one review (Leonas, Sov. Phys. Usp. 15, 266 (1973)). At the middles of those curves, from 0.4 to 78 eV, r²SCAN's closest approach is off by a mean 5.4% (the mark was 5%, the signed mean is +3.7% and the worst 13%), CCSD(T)'s by 5.4% and the ZBL formula's by 9.7%. In its changes between pairs, of a mean 0.61 Å, r²SCAN is off by 21% (the mark was a third), with the right sign in 219 of the 222 over 0.1 Å. Other pairs are unchecked."}], "members": [{"member": "H", "r²SCAN": 0.545, "LDA": 0.545, "PBE0": 0.546, "ωB97M-V": 0.546, "Hartree–Fock": 0.549, "MP2": 0.545, "CCSD(T)": 0.545}, {"member": "He", "r²SCAN": 0.667, "LDA": 0.664, "PBE0": 0.667, "ωB97M-V": 0.667, "Hartree–Fock": 0.673, "MP2": 0.665, "CCSD(T)": 0.666}, {"member": "Li", "r²SCAN": 0.741, "LDA": 0.736, "PBE0": 0.741, "ωB97M-V": 0.742, "Hartree–Fock": 0.749, "MP2": 0.74, "CCSD(T)": 0.741}, {"member": "Be", "r²SCAN": 0.791, "LDA": 0.786, "PBE0": 0.792, "ωB97M-V": 0.793, "Hartree–Fock": 0.8, "MP2": 0.791, "CCSD(T)": 0.793}, {"member": "B", "r²SCAN": 0.82, "LDA": 0.814, "PBE0": 0.82, "ωB97M-V": 0.821, "Hartree–Fock": 0.828, "MP2": 0.82, "CCSD(T)": 0.822}, {"member": "C", "r²SCAN": 0.838, "LDA": 0.833, "PBE0": 0.838, "ωB97M-V": 0.839, "Hartree–Fock": 0.846, "MP2": 0.838, "CCSD(T)": 0.84}, {"member": "N", "r²SCAN": 0.85, "LDA": 0.846, "PBE0": 0.85, "ωB97M-V": 0.851, "Hartree–Fock": 0.858, "MP2": 0.849, "CCSD(T)": 0.851}, {"member": "O", "r²SCAN": 0.864, "LDA": 0.859, "PBE0": 0.864, "ωB97M-V": 0.865, "Hartree–Fock": 0.871, "MP2": 0.862, "CCSD(T)": 0.864}, {"member": "F", "r²SCAN": 0.892, "LDA": 0.886, "PBE0": 0.892, "ωB97M-V": 0.893, "Hartree–Fock": 0.899, "MP2": 0.89, "CCSD(T)": 0.891}, {"member": "Ne", "r²SCAN": 0.95, "LDA": 0.943, "PBE0": 0.949, "ωB97M-V": 0.95, "Hartree–Fock": 0.957, "MP2": 0.949, "CCSD(T)": 0.95}, {"member": "Na", "r²SCAN": 0.991, "LDA": 0.985, "PBE0": 0.992, "ωB97M-V": 0.993, "Hartree–Fock": 1.003, "MP2": 0.991, "CCSD(T)": 0.992}, {"member": "Mg", "r²SCAN": 1.02, "LDA": 1.013, "PBE0": 1.021, "ωB97M-V": 1.022, "Hartree–Fock": 1.032, "MP2": 1.021, "CCSD(T)": 1.023}, {"member": "Al", "r²SCAN": 1.028, "LDA": 1.021, "PBE0": 1.029, "ωB97M-V": 1.03, "Hartree–Fock": 1.041, "MP2": 1.032, "CCSD(T)": 1.033}, {"member": "Si", "r²SCAN": 1.033, "LDA": 1.026, "PBE0": 1.033, "ωB97M-V": 1.035, "Hartree–Fock": 1.046, "MP2": 1.034, "CCSD(T)": 1.036}, {"member": "P", "r²SCAN": 1.039, "LDA": 1.032, "PBE0": 1.04, "ωB97M-V": 1.041, "Hartree–Fock": 1.055, "MP2": 1.039, "CCSD(T)": 1.042}, {"member": "S", "r²SCAN": 1.046, "LDA": 1.039, "PBE0": 1.047, "ωB97M-V": 1.049, "Hartree–Fock": 1.061, "MP2": 1.045, "CCSD(T)": 1.049}, {"member": "Cl", "r²SCAN": 1.059, "LDA": 1.052, "PBE0": 1.06, "ωB97M-V": 1.062, "Hartree–Fock": 1.074, "MP2": 1.057, "CCSD(T)": 1.061}, {"member": "Ar", "r²SCAN": 1.08, "LDA": 1.072, "PBE0": 1.08, "ωB97M-V": 1.083, "Hartree–Fock": 1.096, "MP2": 1.077, "CCSD(T)": 1.082}, {"member": "K", "r²SCAN": 1.079, "LDA": 1.071, "PBE0": 1.08, "ωB97M-V": 1.083, "Hartree–Fock": 1.098, "MP2": 1.077, "CCSD(T)": 1.082}, {"member": "Ca", "r²SCAN": 1.07, "LDA": 1.063, "PBE0": 1.071, "ωB97M-V": 1.074, "Hartree–Fock": 1.09, "MP2": 1.074, "CCSD(T)": 1.079}, {"member": "Sc", "r²SCAN": 1.052, "LDA": 1.045, "PBE0": 1.053, "ωB97M-V": 1.055, "Hartree–Fock": 1.071, "MP2": 1.047, "CCSD(T)": 1.055}, {"member": "Ti", "r²SCAN": 1.042, "LDA": 1.035, "PBE0": 1.043, "ωB97M-V": 1.045, "Hartree–Fock": 1.059, "MP2": 1.036, "CCSD(T)": 1.044}, {"member": "V", "r²SCAN": 1.037, "LDA": 1.03, "PBE0": 1.037, "ωB97M-V": 1.038, "Hartree–Fock": 1.053, "MP2": 1.029, "CCSD(T)": 1.037}, {"member": "Cr", "r²SCAN": 1.04, "LDA": 1.033, "PBE0": 1.04, "ωB97M-V": 1.041, "Hartree–Fock": 1.056}, {"member": "Mn", "r²SCAN": 1.043, "LDA": 1.037, "PBE0": 1.045, "ωB97M-V": 1.047, "Hartree–Fock": 1.063}, {"member": "Fe", "r²SCAN": 1.046, "LDA": 1.039, "PBE0": 1.047, "ωB97M-V": 1.049, "Hartree–Fock": 1.063, "MP2": 1.048, "CCSD(T)": 1.053}, {"member": "Co", "r²SCAN": 1.052, "LDA": 1.046, "PBE0": 1.054, "ωB97M-V": 1.055, "Hartree–Fock": 1.067, "MP2": 1.054, "CCSD(T)": 1.058}, {"member": "Ni", "r²SCAN": 1.063, "LDA": 1.057, "PBE0": 1.064, "ωB97M-V": 1.065, "Hartree–Fock": 1.075, "MP2": 1.065, "CCSD(T)": 1.067}, {"member": "Cu", "r²SCAN": 1.081, "LDA": 1.076, "PBE0": 1.082, "ωB97M-V": 1.083, "Hartree–Fock": 1.09, "MP2": 1.086, "CCSD(T)": 1.086}, {"member": "Zn", "r²SCAN": 1.105, "LDA": 1.1, "PBE0": 1.107, "ωB97M-V": 1.108, "Hartree–Fock": 1.117, "MP2": 1.109, "CCSD(T)": 1.111}, {"member": "Ga", "r²SCAN": 1.117, "LDA": 1.11, "PBE0": 1.118, "ωB97M-V": 1.119, "Hartree–Fock": 1.13, "MP2": 1.121, "CCSD(T)": 1.123}, {"member": "Ge", "r²SCAN": 1.127, "LDA": 1.12, "PBE0": 1.128, "ωB97M-V": 1.129, "Hartree–Fock": 1.141, "MP2": 1.125, "CCSD(T)": 1.128}, {"member": "As", "r²SCAN": 1.139, "LDA": 1.131, "PBE0": 1.14, "ωB97M-V": 1.141, "Hartree–Fock": 1.155, "MP2": 1.142, "CCSD(T)": 1.144}, {"member": "Se", "r²SCAN": 1.15, "LDA": 1.142, "PBE0": 1.151, "ωB97M-V": 1.153, "Hartree–Fock": 1.166, "MP2": 1.152, "CCSD(T)": 1.155}, {"member": "Br", "r²SCAN": 1.164, "LDA": 1.156, "PBE0": 1.165, "ωB97M-V": 1.167, "Hartree–Fock": 1.179, "MP2": 1.165, "CCSD(T)": 1.168}, {"member": "Kr", "r²SCAN": 1.185, "LDA": 1.178, "PBE0": 1.186, "ωB97M-V": 1.188, "Hartree–Fock": 1.201, "MP2": 1.184, "CCSD(T)": 1.188}, {"member": "Rb", "r²SCAN": 1.186, "LDA": 1.178, "PBE0": 1.186, "ωB97M-V": 1.189, "Hartree–Fock": 1.203, "MP2": 1.184, "CCSD(T)": 1.189}, {"member": "Sr", "r²SCAN": 1.179, "LDA": 1.172, "PBE0": 1.18, "ωB97M-V": 1.182, "Hartree–Fock": 1.196, "MP2": 1.177, "CCSD(T)": 1.182}, {"member": "Y", "r²SCAN": 1.162, "LDA": 1.155, "PBE0": 1.163, "ωB97M-V": 1.165, "Hartree–Fock": 1.178, "MP2": 1.163, "CCSD(T)": 1.167}, {"member": "Zr", "r²SCAN": 1.153, "LDA": 1.146, "PBE0": 1.153, "ωB97M-V": 1.154, "Hartree–Fock": 1.166, "MP2": 1.152, "CCSD(T)": 1.156}, {"member": "Nb", "r²SCAN": 1.149, "LDA": 1.142, "PBE0": 1.148, "ωB97M-V": 1.149, "Hartree–Fock": 1.161, "MP2": 1.144, "CCSD(T)": 1.149}, {"member": "Mo", "r²SCAN": 1.151, "LDA": 1.144, "PBE0": 1.151, "ωB97M-V": 1.151, "Hartree–Fock": 1.164, "MP2": 1.146, "CCSD(T)": 1.151}, {"member": "Tc", "r²SCAN": 1.153, "LDA": 1.146, "PBE0": 1.153, "ωB97M-V": 1.154, "Hartree–Fock": 1.166}, {"member": "Ru", "r²SCAN": 1.157, "LDA": 1.151, "PBE0": 1.158, "ωB97M-V": 1.159, "Hartree–Fock": 1.169}, {"member": "Rh", "r²SCAN": 1.166, "LDA": 1.159, "PBE0": 1.166, "ωB97M-V": 1.167, "Hartree–Fock": 1.176, "MP2": 1.168, "CCSD(T)": 1.17}, {"member": "Pd", "r²SCAN": 1.18, "LDA": 1.175, "PBE0": 1.181, "ωB97M-V": 1.183, "Hartree–Fock": 1.189, "MP2": 1.184, "CCSD(T)": 1.185}, {"member": "Ag", "r²SCAN": 1.202, "LDA": 1.196, "PBE0": 1.203, "ωB97M-V": 1.204, "Hartree–Fock": 1.213, "MP2": 1.206, "CCSD(T)": 1.207}, {"member": "Cd", "r²SCAN": 1.226, "LDA": 1.219, "PBE0": 1.226, "ωB97M-V": 1.228, "Hartree–Fock": 1.237, "MP2": 1.23, "CCSD(T)": 1.232}, {"member": "In", "r²SCAN": 1.239, "LDA": 1.231, "PBE0": 1.239, "ωB97M-V": 1.241, "Hartree–Fock": 1.254, "MP2": 1.242, "CCSD(T)": 1.245}, {"member": "Sn", "r²SCAN": 1.246, "LDA": 1.237, "PBE0": 1.246, "ωB97M-V": 1.248, "Hartree–Fock": 1.262, "MP2": 1.25, "CCSD(T)": 1.252}, {"member": "Sb", "r²SCAN": 1.254, "LDA": 1.244, "PBE0": 1.254, "ωB97M-V": 1.256, "Hartree–Fock": 1.273, "MP2": 1.25, "CCSD(T)": 1.255}, {"member": "Te", "r²SCAN": 1.263, "LDA": 1.254, "PBE0": 1.263, "ωB97M-V": 1.266, "Hartree–Fock": 1.282, "MP2": 1.259, "CCSD(T)": 1.265}, {"member": "I", "r²SCAN": 1.273, "LDA": 1.265, "PBE0": 1.274, "ωB97M-V": 1.277, "Hartree–Fock": 1.292, "MP2": 1.279, "CCSD(T)": 1.281}, {"member": "Xe", "r²SCAN": 1.287, "LDA": 1.279, "PBE0": 1.288, "ωB97M-V": 1.291, "Hartree–Fock": 1.306, "MP2": 1.292, "CCSD(T)": 1.295}, {"member": "Cs", "r²SCAN": 1.278, "LDA": 1.27, "PBE0": 1.279, "ωB97M-V": 1.282, "Hartree–Fock": 1.3, "MP2": 1.284, "CCSD(T)": 1.287}, {"member": "Ba", "r²SCAN": 1.26, "LDA": 1.252, "PBE0": 1.262, "ωB97M-V": 1.264, "Hartree–Fock": 1.283, "MP2": 1.263, "CCSD(T)": 1.268}, {"member": "La", "r²SCAN": 1.233, "LDA": 1.225, "PBE0": 1.235, "ωB97M-V": 1.236, "Hartree–Fock": 1.258, "MP2": 1.234, "CCSD(T)": 1.241}, {"member": "Lu", "r²SCAN": 1.183, "LDA": 1.177, "PBE0": 1.184, "ωB97M-V": 1.187, "Hartree–Fock": 1.199, "MP2": 1.181, "CCSD(T)": 1.188}, {"member": "Hf", "r²SCAN": 1.182, "LDA": 1.176, "PBE0": 1.183, "ωB97M-V": 1.185, "Hartree–Fock": 1.195}, {"member": "Ta", "r²SCAN": 1.183, "LDA": 1.177, "PBE0": 1.184, "ωB97M-V": 1.186, "Hartree–Fock": 1.195}, {"member": "W", "r²SCAN": 1.189, "LDA": 1.182, "PBE0": 1.189, "ωB97M-V": 1.19, "Hartree–Fock": 1.201}, {"member": "Re", "r²SCAN": 1.196, "LDA": 1.19, "PBE0": 1.197, "ωB97M-V": 1.198, "Hartree–Fock": 1.209, "CCSD(T)": 1.201}, {"member": "Os", "r²SCAN": 1.202, "LDA": 1.196, "PBE0": 1.203, "ωB97M-V": 1.205, "Hartree–Fock": 1.214, "MP2": 1.204, "CCSD(T)": 1.207}, {"member": "Ir", "r²SCAN": 1.211, "LDA": 1.205, "PBE0": 1.211, "ωB97M-V": 1.213, "Hartree–Fock": 1.221, "MP2": 1.213, "CCSD(T)": 1.215}, {"member": "Pt", "r²SCAN": 1.225, "LDA": 1.219, "PBE0": 1.225, "ωB97M-V": 1.227, "Hartree–Fock": 1.234, "MP2": 1.227, "CCSD(T)": 1.229}, {"member": "Au", "r²SCAN": 1.246, "LDA": 1.24, "PBE0": 1.247, "ωB97M-V": 1.248, "Hartree–Fock": 1.256, "MP2": 1.249, "CCSD(T)": 1.251}, {"member": "Hg", "r²SCAN": 1.272, "LDA": 1.265, "PBE0": 1.272, "ωB97M-V": 1.273, "Hartree–Fock": 1.282, "MP2": 1.275, "CCSD(T)": 1.277}, {"member": "Tl", "r²SCAN": 1.287, "LDA": 1.278, "PBE0": 1.287, "ωB97M-V": 1.288, "Hartree–Fock": 1.3, "MP2": 1.29, "CCSD(T)": 1.292}, {"member": "Pb", "r²SCAN": 1.296, "LDA": 1.287, "PBE0": 1.296, "ωB97M-V": 1.297, "Hartree–Fock": 1.312, "MP2": 1.299, "CCSD(T)": 1.301}, {"member": "Bi", "r²SCAN": 1.305, "LDA": 1.295, "PBE0": 1.305, "ωB97M-V": 1.307, "Hartree–Fock": 1.324, "MP2": 1.308, "CCSD(T)": 1.311}], "agreement": {"margin": 0.005, "all methods but Hartree–Fock": {"on_each_member's_sign": {"agree": 70, "disagree": 0}, "on_each_pair's_order": {"agree": 2327, "disagree": 0, "too_close_to_tell": 88}}, "all methods": {"on_each_member's_sign": {"agree": 70, "disagree": 0}, "on_each_pair's_order": {"agree": 2311, "disagree": 3, "too_close_to_tell": 101}}, "LDA against r²SCAN": {"on_each_member's_sign": {"agree": 70, "disagree": 0}, "on_each_pair's_order": {"agree": 2345, "disagree": 0, "too_close_to_tell": 70}, "mean_difference": -0.00674, "mean_absolute_difference_as_percent_of_the_mean_size": 0.6, "mean_absolute_difference_in_changes_between_members_as_percent_of_their_mean_size": 0.9}, "PBE0 against r²SCAN": {"on_each_member's_sign": {"agree": 70, "disagree": 0}, "on_each_pair's_order": {"agree": 2347, "disagree": 0, "too_close_to_tell": 68}, "mean_difference": 0.000614, "mean_absolute_difference_as_percent_of_the_mean_size": 0.1, "mean_absolute_difference_in_changes_between_members_as_percent_of_their_mean_size": 0.4}, "ωB97M-V against r²SCAN": {"on_each_member's_sign": {"agree": 70, "disagree": 0}, "on_each_pair's_order": {"agree": 2347, "disagree": 0, "too_close_to_tell": 68}, "mean_difference": 0.00217, "mean_absolute_difference_as_percent_of_the_mean_size": 0.2, "mean_absolute_difference_in_changes_between_members_as_percent_of_their_mean_size": 0.7}, "CCSD(T) against r²SCAN": {"on_each_member's_sign": {"agree": 63, "disagree": 0}, "on_each_pair's_order": {"agree": 1904, "disagree": 0, "too_close_to_tell": 49}, "mean_difference": 0.00373, "mean_absolute_difference_as_percent_of_the_mean_size": 0.3, "mean_absolute_difference_in_changes_between_members_as_percent_of_their_mean_size": 1.7}, "MP2 against r²SCAN": {"on_each_member's_sign": {"agree": 62, "disagree": 0}, "on_each_pair's_order": {"agree": 1839, "disagree": 0, "too_close_to_tell": 52}, "mean_difference": 0.000565, "mean_absolute_difference_as_percent_of_the_mean_size": 0.2, "mean_absolute_difference_in_changes_between_members_as_percent_of_their_mean_size": 2.0}, "Hartree–Fock against r²SCAN": {"on_each_member's_sign": {"agree": 70, "disagree": 0}, "on_each_pair's_order": {"agree": 2331, "disagree": 0, "too_close_to_tell": 84}, "mean_difference": 0.0137, "mean_absolute_difference_as_percent_of_the_mean_size": 1.2, "mean_absolute_difference_in_changes_between_members_as_percent_of_their_mean_size": 3.0}}}, {"quantity": "the closest approach at 100 eV less the ZBL formula's, in % of that", "methods_and_checks": [{"for": ["H", "He", "Li", "Be", "B", "C", "N", "O", "F", "Ne", "Na", "Mg", "Al", "Si", "P", "S", "Cl", "Ar", "K", "Ca", "Sc", "Ti", "V", "Cr", "Mn", "Fe", "Co", "Ni", "Cu", "Zn", "Ga", "Ge", "As", "Se", "Br", "Kr", "Rb", "Sr", "Y", "Zr", "Nb", "Mo", "Ru", "Rh", "Pd", "Ag", "Cd", "In", "Sn", "Sb", "Te", "I", "Xe", "Cs", "Ba", "La", "Lu", "Hf", "Ta", "W", "Re", "Os", "Ir", "Pt", "Au", "Hg", "Tl", "Pb", "Bi"], "about": "All-electron calculations in PySCF, spin-unrestricted, with scalar relativity (spin-free X2C), Gaussian nuclei, density fitting and no spin–orbit coupling. The basis is Dyall's uncontracted all-electron triple-zeta one, to which we added even-tempered diffuse functions, and d and f functions in its gaps. It has no counterpoise correction. Of the functionals, r²SCAN is the main one, and only ωB97M-V has a term for dispersion. At each distance r²SCAN searched the spins and the numbers of filled σ, π, δ and φ orbitals, in the like double-zeta basis, with real orbitals and the symmetry C2v. It moved one electron at a time, tried the neighbouring distances' configurations and orbitals, and tried opposite spins on the two atoms. The other methods ranked up to twelve of its configurations within 2 eV of its lowest, in that basis. Its own lowest few and each of theirs were then run in the triple-zeta basis, where each method gives its lowest. They all start from r²SCAN's orbitals, so they can miss a state that it puts higher or lacks, as where Hartree–Fock would part the two spins further, or slide into another of the same symmetry. No solution's stability was tested, so one may be a saddle point, and too high. For each free atom, up to eight within 2 eV were run in every method. A d-block atom was also run from every high-spin filling of its s and d orbitals, and of their hybrids. Under about 100 eV, Hartree–Fock then made a like search of its own for the pair, and gives the lower of its two results. MP2 and CCSD(T) weren't run on that search's states. The turning point of a head-on collision with that energy in the centre-of-mass frame, by interpolating each method's energies. MP2 and CCSD(T) freeze the inner shells of heavy pairs. Hartree–Fock has no correlation, so it's also tallied apart. Pairs of noble gases missed our check against 26 curves of 14 pairs, which were fitted to the scattering of fast beams between 1954 and 1974, and mostly come from one review (Leonas, Sov. Phys. Usp. 15, 266 (1973)). At the middles of those curves, from 0.4 to 78 eV, r²SCAN's closest approach is off by a mean 5.4% (the mark was 5%, the signed mean is +3.7% and the worst 13%), CCSD(T)'s by 5.4% and the ZBL formula's by 9.7%. In its changes between pairs, of a mean 0.61 Å, r²SCAN is off by 21% (the mark was a third), with the right sign in 219 of the 222 over 0.1 Å. Other pairs are unchecked."}, {"for": ["Tc"], "about": "All-electron calculations in PySCF, spin-unrestricted, with scalar relativity (spin-free X2C), Gaussian nuclei, density fitting and no spin–orbit coupling. The basis is Dyall's uncontracted all-electron triple-zeta one, to which we added even-tempered diffuse functions, and d and f functions in its gaps. It has no counterpoise correction. Of the functionals, r²SCAN is the main one, and only ωB97M-V has a term for dispersion. At each distance r²SCAN searched the spins and the numbers of filled σ, π, δ and φ orbitals, in the like double-zeta basis, with real orbitals and the symmetry C2v. It moved one electron at a time, tried the neighbouring distances' configurations and orbitals, and tried opposite spins on the two atoms. The other methods ranked up to twelve of its configurations within 2 eV of its lowest, in that basis. Its own lowest few and each of theirs were then run in the triple-zeta basis, where each method gives its lowest. They all start from r²SCAN's orbitals, so they can miss a state that it puts higher or lacks, as where Hartree–Fock would part the two spins further, or slide into another of the same symmetry. No solution's stability was tested, so one may be a saddle point, and too high. For each free atom, up to eight within 2 eV were run in every method. A d-block atom was also run from every high-spin filling of its s and d orbitals, and of their hybrids. Under about 100 eV, Hartree–Fock then made a like search of its own for the pair, and gives the lower of its two results. MP2 and CCSD(T) weren't run on that search's states. Since r²SCAN doesn't keep Tc's d⁵s², every method, with MP2 and CCSD(T), was also run under about 15 eV from the free atoms' Hartree–Fock orbitals, with Tc in that state and any spins opposed, and gives its lowest result. The turning point of a head-on collision with that energy in the centre-of-mass frame, by interpolating each method's energies. MP2 and CCSD(T) freeze the inner shells of heavy pairs. Hartree–Fock has no correlation, so it's also tallied apart. Pairs of noble gases missed our check against 26 curves of 14 pairs, which were fitted to the scattering of fast beams between 1954 and 1974, and mostly come from one review (Leonas, Sov. Phys. Usp. 15, 266 (1973)). At the middles of those curves, from 0.4 to 78 eV, r²SCAN's closest approach is off by a mean 5.4% (the mark was 5%, the signed mean is +3.7% and the worst 13%), CCSD(T)'s by 5.4% and the ZBL formula's by 9.7%. In its changes between pairs, of a mean 0.61 Å, r²SCAN is off by 21% (the mark was a third), with the right sign in 219 of the 222 over 0.1 Å. Other pairs are unchecked."}], "members": [{"member": "H", "r²SCAN": -10.5, "LDA": -10.6, "PBE0": -10.5, "ωB97M-V": -10.5, "Hartree–Fock": -10.0, "MP2": -10.6, "CCSD(T)": -10.6}, {"member": "He", "r²SCAN": -9.4, "LDA": -9.8, "PBE0": -9.4, "ωB97M-V": -9.3, "Hartree–Fock": -8.6, "MP2": -9.6, "CCSD(T)": -9.5}, {"member": "Li", "r²SCAN": -8.8, "LDA": -9.4, "PBE0": -8.7, "ωB97M-V": -8.7, "Hartree–Fock": -7.7, "MP2": -8.9, "CCSD(T)": -8.8}, {"member": "Be", "r²SCAN": -8.7, "LDA": -9.2, "PBE0": -8.6, "ωB97M-V": -8.5, "Hartree–Fock": -7.6, "MP2": -8.7, "CCSD(T)": -8.4}, {"member": "B", "r²SCAN": -9.7, "LDA": -10.4, "PBE0": -9.7, "ωB97M-V": -9.6, "Hartree–Fock": -8.8, "MP2": -9.7, "CCSD(T)": -9.5}, {"member": "C", "r²SCAN": -11.0, "LDA": -11.6, "PBE0": -11.0, "ωB97M-V": -10.9, "Hartree–Fock": -10.3, "MP2": -11.1, "CCSD(T)": -10.8}, {"member": "N", "r²SCAN": -12.4, "LDA": -12.9, "PBE0": -12.4, "ωB97M-V": -12.3, "Hartree–Fock": -11.6, "MP2": -12.5, "CCSD(T)": -12.3}, {"member": "O", "r²SCAN": -13.2, "LDA": -13.7, "PBE0": -13.2, "ωB97M-V": -13.1, "Hartree–Fock": -12.5, "MP2": -13.4, "CCSD(T)": -13.2}, {"member": "F", "r²SCAN": -12.3, "LDA": -12.8, "PBE0": -12.3, "ωB97M-V": -12.2, "Hartree–Fock": -11.6, "MP2": -12.5, "CCSD(T)": -12.3}, {"member": "Ne", "r²SCAN": -8.3, "LDA": -9.0, "PBE0": -8.4, "ωB97M-V": -8.3, "Hartree–Fock": -7.6, "MP2": -8.4, "CCSD(T)": -8.3}, {"member": "Na", "r²SCAN": -5.8, "LDA": -6.5, "PBE0": -5.8, "ωB97M-V": -5.7, "Hartree–Fock": -4.7, "MP2": -5.9, "CCSD(T)": -5.8}, {"member": "Mg", "r²SCAN": -4.6, "LDA": -5.2, "PBE0": -4.5, "ωB97M-V": -4.3, "Hartree–Fock": -3.4, "MP2": -4.5, "CCSD(T)": -4.3}, {"member": "Al", "r²SCAN": -5.1, "LDA": -5.7, "PBE0": -5.0, "ωB97M-V": -4.9, "Hartree–Fock": -3.9, "MP2": -4.7, "CCSD(T)": -4.6}, {"member": "Si", "r²SCAN": -5.8, "LDA": -6.4, "PBE0": -5.7, "ωB97M-V": -5.6, "Hartree–Fock": -4.5, "MP2": -5.7, "CCSD(T)": -5.4}, {"member": "P", "r²SCAN": -6.2, "LDA": -6.9, "PBE0": -6.1, "ωB97M-V": -6.1, "Hartree–Fock": -4.8, "MP2": -6.3, "CCSD(T)": -6.0}, {"member": "S", "r²SCAN": -6.5, "LDA": -7.1, "PBE0": -6.4, "ωB97M-V": -6.3, "Hartree–Fock": -5.2, "MP2": -6.7, "CCSD(T)": -6.3}, {"member": "Cl", "r²SCAN": -6.2, "LDA": -6.9, "PBE0": -6.2, "ωB97M-V": -6.0, "Hartree–Fock": -4.9, "MP2": -6.5, "CCSD(T)": -6.1}, {"member": "Ar", "r²SCAN": -5.3, "LDA": -5.9, "PBE0": -5.2, "ωB97M-V": -5.0, "Hartree–Fock": -3.8, "MP2": -5.5, "CCSD(T)": -5.1}, {"member": "K", "r²SCAN": -6.1, "LDA": -6.7, "PBE0": -6.0, "ωB97M-V": -5.8, "Hartree–Fock": -4.4, "MP2": -6.3, "CCSD(T)": -5.8}, {"member": "Ca", "r²SCAN": -7.6, "LDA": -8.2, "PBE0": -7.4, "ωB97M-V": -7.2, "Hartree–Fock": -5.8, "MP2": -7.2, "CCSD(T)": -6.8}, {"member": "Sc", "r²SCAN": -9.8, "LDA": -10.4, "PBE0": -9.7, "ωB97M-V": -9.5, "Hartree–Fock": -8.1, "MP2": -10.2, "CCSD(T)": -9.5}, {"member": "Ti", "r²SCAN": -11.2, "LDA": -11.8, "PBE0": -11.2, "ωB97M-V": -11.0, "Hartree–Fock": -9.8, "MP2": -11.7, "CCSD(T)": -11.1}, {"member": "V", "r²SCAN": -12.2, "LDA": -12.8, "PBE0": -12.2, "ωB97M-V": -12.1, "Hartree–Fock": -10.8, "MP2": -12.9, "CCSD(T)": -12.2}, {"member": "Cr", "r²SCAN": -12.5, "LDA": -13.1, "PBE0": -12.4, "ωB97M-V": -12.4, "Hartree–Fock": -11.1}, {"member": "Mn", "r²SCAN": -12.7, "LDA": -13.2, "PBE0": -12.5, "ωB97M-V": -12.4, "Hartree–Fock": -11.0}, {"member": "Fe", "r²SCAN": -12.9, "LDA": -13.5, "PBE0": -12.8, "ωB97M-V": -12.7, "Hartree–Fock": -11.5, "MP2": -12.7, "CCSD(T)": -12.4}, {"member": "Co", "r²SCAN": -12.9, "LDA": -13.4, "PBE0": -12.8, "ωB97M-V": -12.6, "Hartree–Fock": -11.6, "MP2": -12.7, "CCSD(T)": -12.4}, {"member": "Ni", "r²SCAN": -12.4, "LDA": -12.9, "PBE0": -12.3, "ωB97M-V": -12.2, "Hartree–Fock": -11.4, "MP2": -12.2, "CCSD(T)": -12.0}, {"member": "Cu", "r²SCAN": -11.3, "LDA": -11.7, "PBE0": -11.2, "ωB97M-V": -11.1, "Hartree–Fock": -10.6, "MP2": -10.9, "CCSD(T)": -10.9}, {"member": "Zn", "r²SCAN": -9.8, "LDA": -10.2, "PBE0": -9.6, "ωB97M-V": -9.5, "Hartree–Fock": -8.8, "MP2": -9.4, "CCSD(T)": -9.3}, {"member": "Ga", "r²SCAN": -9.2, "LDA": -9.7, "PBE0": -9.1, "ωB97M-V": -9.0, "Hartree–Fock": -8.1, "MP2": -8.9, "CCSD(T)": -8.7}, {"member": "Ge", "r²SCAN": -8.8, "LDA": -9.3, "PBE0": -8.7, "ωB97M-V": -8.6, "Hartree–Fock": -7.7, "MP2": -8.9, "CCSD(T)": -8.7}, {"member": "As", "r²SCAN": -8.1, "LDA": -8.8, "PBE0": -8.1, "ωB97M-V": -8.0, "Hartree–Fock": -6.9, "MP2": -7.9, "CCSD(T)": -7.7}, {"member": "Se", "r²SCAN": -7.6, "LDA": -8.2, "PBE0": -7.5, "ωB97M-V": -7.4, "Hartree–Fock": -6.4, "MP2": -7.4, "CCSD(T)": -7.2}, {"member": "Br", "r²SCAN": -6.8, "LDA": -7.5, "PBE0": -6.8, "ωB97M-V": -6.6, "Hartree–Fock": -5.6, "MP2": -6.7, "CCSD(T)": -6.5}, {"member": "Kr", "r²SCAN": -5.5, "LDA": -6.1, "PBE0": -5.4, "ωB97M-V": -5.2, "Hartree–Fock": -4.2, "MP2": -5.6, "CCSD(T)": -5.2}, {"member": "Rb", "r²SCAN": -5.8, "LDA": -6.3, "PBE0": -5.7, "ωB97M-V": -5.5, "Hartree–Fock": -4.4, "MP2": -5.9, "CCSD(T)": -5.5}, {"member": "Sr", "r²SCAN": -6.6, "LDA": -7.1, "PBE0": -6.6, "ωB97M-V": -6.3, "Hartree–Fock": -5.3, "MP2": -6.8, "CCSD(T)": -6.3}, {"member": "Y", "r²SCAN": -8.2, "LDA": -8.8, "PBE0": -8.2, "ωB97M-V": -8.0, "Hartree–Fock": -7.0, "MP2": -8.2, "CCSD(T)": -7.8}, {"member": "Zr", "r²SCAN": -9.3, "LDA": -9.8, "PBE0": -9.3, "ωB97M-V": -9.1, "Hartree–Fock": -8.2, "MP2": -9.3, "CCSD(T)": -9.0}, {"member": "Nb", "r²SCAN": -9.9, "LDA": -10.4, "PBE0": -9.9, "ωB97M-V": -9.8, "Hartree–Fock": -8.9, "MP2": -10.2, "CCSD(T)": -9.9}, {"member": "Mo", "r²SCAN": -9.9, "LDA": -10.5, "PBE0": -9.9, "ωB97M-V": -9.9, "Hartree–Fock": -8.9, "MP2": -10.3, "CCSD(T)": -9.9}, {"member": "Tc", "r²SCAN": -10.0, "LDA": -10.5, "PBE0": -10.0, "ωB97M-V": -9.9, "Hartree–Fock": -9.0}, {"member": "Ru", "r²SCAN": -9.9, "LDA": -10.4, "PBE0": -9.9, "ωB97M-V": -9.8, "Hartree–Fock": -9.1}, {"member": "Rh", "r²SCAN": -9.5, "LDA": -10.0, "PBE0": -9.5, "ωB97M-V": -9.4, "Hartree–Fock": -8.8, "MP2": -9.3, "CCSD(T)": -9.2}, {"member": "Pd", "r²SCAN": -8.7, "LDA": -9.1, "PBE0": -8.6, "ωB97M-V": -8.4, "Hartree–Fock": -8.0, "MP2": -8.4, "CCSD(T)": -8.3}, {"member": "Ag", "r²SCAN": -7.2, "LDA": -7.7, "PBE0": -7.1, "ωB97M-V": -7.0, "Hartree–Fock": -6.4, "MP2": -6.9, "CCSD(T)": -6.8}, {"member": "Cd", "r²SCAN": -5.6, "LDA": -6.1, "PBE0": -5.6, "ωB97M-V": -5.4, "Hartree–Fock": -4.7, "MP2": -5.3, "CCSD(T)": -5.1}, {"member": "In", "r²SCAN": -4.8, "LDA": -5.4, "PBE0": -4.8, "ωB97M-V": -4.7, "Hartree–Fock": -3.7, "MP2": -4.6, "CCSD(T)": -4.4}, {"member": "Sn", "r²SCAN": -4.5, "LDA": -5.2, "PBE0": -4.5, "ωB97M-V": -4.4, "Hartree–Fock": -3.3, "MP2": -4.2, "CCSD(T)": -4.0}, {"member": "Sb", "r²SCAN": -4.1, "LDA": -4.9, "PBE0": -4.1, "ωB97M-V": -4.0, "Hartree–Fock": -2.7, "MP2": -4.4, "CCSD(T)": -4.0}, {"member": "Te", "r²SCAN": -3.7, "LDA": -4.3, "PBE0": -3.6, "ωB97M-V": -3.4, "Hartree–Fock": -2.2, "MP2": -3.9, "CCSD(T)": -3.5}, {"member": "I", "r²SCAN": -3.0, "LDA": -3.7, "PBE0": -3.0, "ωB97M-V": -2.8, "Hartree–Fock": -1.6, "MP2": -2.6, "CCSD(T)": -2.5}, {"member": "Xe", "r²SCAN": -2.2, "LDA": -2.9, "PBE0": -2.1, "ωB97M-V": -1.9, "Hartree–Fock": -0.8, "MP2": -1.8, "CCSD(T)": -1.6}, {"member": "Cs", "r²SCAN": -3.1, "LDA": -3.7, "PBE0": -3.0, "ωB97M-V": -2.8, "Hartree–Fock": -1.5, "MP2": -2.7, "CCSD(T)": -2.4}, {"member": "Ba", "r²SCAN": -4.7, "LDA": -5.2, "PBE0": -4.5, "ωB97M-V": -4.3, "Hartree–Fock": -2.9, "MP2": -4.4, "CCSD(T)": -4.0}, {"member": "La", "r²SCAN": -6.9, "LDA": -7.5, "PBE0": -6.7, "ωB97M-V": -6.6, "Hartree–Fock": -5.0, "MP2": -6.8, "CCSD(T)": -6.3}, {"member": "Lu", "r²SCAN": -12.8, "LDA": -13.2, "PBE0": -12.6, "ωB97M-V": -12.5, "Hartree–Fock": -11.6, "MP2": -12.9, "CCSD(T)": -12.4}, {"member": "Hf", "r²SCAN": -13.0, "LDA": -13.4, "PBE0": -12.9, "ωB97M-V": -12.7, "Hartree–Fock": -12.0}, {"member": "Ta", "r²SCAN": -13.0, "LDA": -13.5, "PBE0": -13.0, "ωB97M-V": -12.8, "Hartree–Fock": -12.1}, {"member": "W", "r²SCAN": -12.7, "LDA": -13.2, "PBE0": -12.7, "ωB97M-V": -12.6, "Hartree–Fock": -11.8}, {"member": "Re", "r²SCAN": -12.3, "LDA": -12.8, "PBE0": -12.2, "ωB97M-V": -12.1, "Hartree–Fock": -11.3, "CCSD(T)": -11.9}, {"member": "Os", "r²SCAN": -12.0, "LDA": -12.4, "PBE0": -11.9, "ωB97M-V": -11.8, "Hartree–Fock": -11.1, "MP2": -11.8, "CCSD(T)": -11.6}, {"member": "Ir", "r²SCAN": -11.5, "LDA": -11.9, "PBE0": -11.4, "ωB97M-V": -11.3, "Hartree–Fock": -10.7, "MP2": -11.3, "CCSD(T)": -11.1}, {"member": "Pt", "r²SCAN": -10.6, "LDA": -11.0, "PBE0": -10.5, "ωB97M-V": -10.4, "Hartree–Fock": -9.8, "MP2": -10.4, "CCSD(T)": -10.3}, {"member": "Au", "r²SCAN": -9.1, "LDA": -9.6, "PBE0": -9.1, "ωB97M-V": -9.0, "Hartree–Fock": -8.4, "MP2": -8.9, "CCSD(T)": -8.8}, {"member": "Hg", "r²SCAN": -7.4, "LDA": -7.9, "PBE0": -7.4, "ωB97M-V": -7.3, "Hartree–Fock": -6.6, "MP2": -7.1, "CCSD(T)": -7.0}, {"member": "Tl", "r²SCAN": -6.4, "LDA": -7.0, "PBE0": -6.4, "ωB97M-V": -6.3, "Hartree–Fock": -5.4, "MP2": -6.1, "CCSD(T)": -6.0}, {"member": "Pb", "r²SCAN": -5.8, "LDA": -6.5, "PBE0": -5.9, "ωB97M-V": -5.7, "Hartree–Fock": -4.7, "MP2": -5.6, "CCSD(T)": -5.5}, {"member": "Bi", "r²SCAN": -5.3, "LDA": -6.0, "PBE0": -5.3, "ωB97M-V": -5.2, "Hartree–Fock": -3.9, "MP2": -5.1, "CCSD(T)": -4.9}], "agreement": {"margin": 0.5, "all methods but Hartree–Fock": {"on_each_member's_sign": {"agree": 70, "disagree": 0}, "on_each_pair's_order": {"agree": 2086, "disagree": 0, "too_close_to_tell": 329}}, "all methods": {"on_each_member's_sign": {"agree": 70, "disagree": 0}, "on_each_pair's_order": {"agree": 2046, "disagree": 4, "too_close_to_tell": 365}}, "LDA against r²SCAN": {"on_each_member's_sign": {"agree": 70, "disagree": 0}, "on_each_pair's_order": {"agree": 2140, "disagree": 0, "too_close_to_tell": 275}, "mean_difference": -0.553, "mean_absolute_difference_as_percent_of_the_mean_size": 6.5, "mean_absolute_difference_in_changes_between_members_as_percent_of_their_mean_size": 3.4}, "PBE0 against r²SCAN": {"on_each_member's_sign": {"agree": 70, "disagree": 0}, "on_each_pair's_order": {"agree": 2146, "disagree": 0, "too_close_to_tell": 269}, "mean_difference": 0.0571, "mean_absolute_difference_as_percent_of_the_mean_size": 0.7, "mean_absolute_difference_in_changes_between_members_as_percent_of_their_mean_size": 2.1}, "ωB97M-V against r²SCAN": {"on_each_member's_sign": {"agree": 70, "disagree": 0}, "on_each_pair's_order": {"agree": 2141, "disagree": 0, "too_close_to_tell": 274}, "mean_difference": 0.186, "mean_absolute_difference_as_percent_of_the_mean_size": 2.2, "mean_absolute_difference_in_changes_between_members_as_percent_of_their_mean_size": 2.9}, "CCSD(T) against r²SCAN": {"on_each_member's_sign": {"agree": 63, "disagree": 0}, "on_each_pair's_order": {"agree": 1721, "disagree": 0, "too_close_to_tell": 232}, "mean_difference": 0.305, "mean_absolute_difference_as_percent_of_the_mean_size": 3.8, "mean_absolute_difference_in_changes_between_members_as_percent_of_their_mean_size": 6.7}, "MP2 against r²SCAN": {"on_each_member's_sign": {"agree": 62, "disagree": 0}, "on_each_pair's_order": {"agree": 1654, "disagree": 0, "too_close_to_tell": 237}, "mean_difference": 0.0419, "mean_absolute_difference_as_percent_of_the_mean_size": 2.8, "mean_absolute_difference_in_changes_between_members_as_percent_of_their_mean_size": 8.7}, "Hartree–Fock against r²SCAN": {"on_each_member's_sign": {"agree": 70, "disagree": 0}, "on_each_pair's_order": {"agree": 2102, "disagree": 0, "too_close_to_tell": 313}, "mean_difference": 1.14, "mean_absolute_difference_as_percent_of_the_mean_size": 13.3, "mean_absolute_difference_in_changes_between_members_as_percent_of_their_mean_size": 10.3}}}, {"quantity": "the closest approach at 1000 eV, in Å", "methods_and_checks": [{"for": ["H", "He", "Li", "Be", "B", "C", "N", "O", "F", "Ne", "Na", "Mg", "Al", "Si", "P", "S", "Cl", "Ar", "K", "Ca", "Sc", "Ti", "V", "Cr", "Mn", "Fe", "Co", "Ni", "Cu", "Zn", "Ga", "Ge", "As", "Se", "Br", "Kr", "Rb", "Sr", "Y", "Zr", "Nb", "Mo", "Ru", "Rh", "Pd", "Ag", "Cd", "In", "Sn", "Sb", "Te", "I", "Xe", "Cs", "Ba", "La", "Lu", "Hf", "Ta", "W", "Re", "Os", "Ir", "Pt", "Au", "Hg", "Tl", "Pb", "Bi"], "about": "All-electron calculations in PySCF, spin-unrestricted, with scalar relativity (spin-free X2C), Gaussian nuclei, density fitting and no spin–orbit coupling. The basis is Dyall's uncontracted all-electron triple-zeta one, to which we added even-tempered diffuse functions, and d and f functions in its gaps. It has no counterpoise correction. Of the functionals, r²SCAN is the main one, and only ωB97M-V has a term for dispersion. At each distance r²SCAN searched the spins and the numbers of filled σ, π, δ and φ orbitals, in the like double-zeta basis, with real orbitals and the symmetry C2v. It moved one electron at a time, tried the neighbouring distances' configurations and orbitals, and tried opposite spins on the two atoms. The other methods ranked up to twelve of its configurations within 2 eV of its lowest, in that basis. Its own lowest few and each of theirs were then run in the triple-zeta basis, where each method gives its lowest. They all start from r²SCAN's orbitals, so they can miss a state that it puts higher or lacks, as where Hartree–Fock would part the two spins further, or slide into another of the same symmetry. No solution's stability was tested, so one may be a saddle point, and too high. For each free atom, up to eight within 2 eV were run in every method. A d-block atom was also run from every high-spin filling of its s and d orbitals, and of their hybrids. Under about 100 eV, Hartree–Fock then made a like search of its own for the pair, and gives the lower of its two results. MP2 and CCSD(T) weren't run on that search's states. The turning point of a head-on collision with that energy in the centre-of-mass frame, by interpolating each method's energies. MP2 and CCSD(T) freeze the inner shells of heavy pairs. Hartree–Fock has no correlation, so it's also tallied apart. Pairs of noble gases missed our check against 26 curves of 14 pairs, which were fitted to the scattering of fast beams between 1954 and 1974, and mostly come from one review (Leonas, Sov. Phys. Usp. 15, 266 (1973)). At the middles of those curves, from 0.4 to 78 eV, r²SCAN's closest approach is off by a mean 5.4% (the mark was 5%, the signed mean is +3.7% and the worst 13%), CCSD(T)'s by 5.4% and the ZBL formula's by 9.7%. In its changes between pairs, of a mean 0.61 Å, r²SCAN is off by 21% (the mark was a third), with the right sign in 219 of the 222 over 0.1 Å. Other pairs are unchecked."}, {"for": ["Tc"], "about": "All-electron calculations in PySCF, spin-unrestricted, with scalar relativity (spin-free X2C), Gaussian nuclei, density fitting and no spin–orbit coupling. The basis is Dyall's uncontracted all-electron triple-zeta one, to which we added even-tempered diffuse functions, and d and f functions in its gaps. It has no counterpoise correction. Of the functionals, r²SCAN is the main one, and only ωB97M-V has a term for dispersion. At each distance r²SCAN searched the spins and the numbers of filled σ, π, δ and φ orbitals, in the like double-zeta basis, with real orbitals and the symmetry C2v. It moved one electron at a time, tried the neighbouring distances' configurations and orbitals, and tried opposite spins on the two atoms. The other methods ranked up to twelve of its configurations within 2 eV of its lowest, in that basis. Its own lowest few and each of theirs were then run in the triple-zeta basis, where each method gives its lowest. They all start from r²SCAN's orbitals, so they can miss a state that it puts higher or lacks, as where Hartree–Fock would part the two spins further, or slide into another of the same symmetry. No solution's stability was tested, so one may be a saddle point, and too high. For each free atom, up to eight within 2 eV were run in every method. A d-block atom was also run from every high-spin filling of its s and d orbitals, and of their hybrids. Under about 100 eV, Hartree–Fock then made a like search of its own for the pair, and gives the lower of its two results. MP2 and CCSD(T) weren't run on that search's states. Since r²SCAN doesn't keep Tc's d⁵s², every method, with MP2 and CCSD(T), was also run under about 15 eV from the free atoms' Hartree–Fock orbitals, with Tc in that state and any spins opposed, and gives its lowest result. The turning point of a head-on collision with that energy in the centre-of-mass frame, by interpolating each method's energies. MP2 and CCSD(T) freeze the inner shells of heavy pairs. Hartree–Fock has no correlation, so it's also tallied apart. Pairs of noble gases missed our check against 26 curves of 14 pairs, which were fitted to the scattering of fast beams between 1954 and 1974, and mostly come from one review (Leonas, Sov. Phys. Usp. 15, 266 (1973)). At the middles of those curves, from 0.4 to 78 eV, r²SCAN's closest approach is off by a mean 5.4% (the mark was 5%, the signed mean is +3.7% and the worst 13%), CCSD(T)'s by 5.4% and the ZBL formula's by 9.7%. In its changes between pairs, of a mean 0.61 Å, r²SCAN is off by 21% (the mark was a third), with the right sign in 219 of the 222 over 0.1 Å. Other pairs are unchecked."}], "members": [{"member": "H", "r²SCAN": 0.223, "LDA": 0.223, "PBE0": 0.223, "ωB97M-V": 0.223, "Hartree–Fock": 0.223, "MP2": 0.223, "CCSD(T)": 0.223}, {"member": "He", "r²SCAN": 0.299, "LDA": 0.299, "PBE0": 0.299, "ωB97M-V": 0.299, "Hartree–Fock": 0.299, "MP2": 0.299, "CCSD(T)": 0.299}, {"member": "Li", "r²SCAN": 0.35, "LDA": 0.35, "PBE0": 0.35, "ωB97M-V": 0.35, "Hartree–Fock": 0.351, "MP2": 0.35, "CCSD(T)": 0.35}, {"member": "Be", "r²SCAN": 0.388, "LDA": 0.387, "PBE0": 0.388, "ωB97M-V": 0.388, "Hartree–Fock": 0.389, "MP2": 0.388, "CCSD(T)": 0.388}, {"member": "B", "r²SCAN": 0.417, "LDA": 0.416, "PBE0": 0.417, "ωB97M-V": 0.417, "Hartree–Fock": 0.418, "MP2": 0.417, "CCSD(T)": 0.417}, {"member": "C", "r²SCAN": 0.441, "LDA": 0.44, "PBE0": 0.441, "ωB97M-V": 0.441, "Hartree–Fock": 0.441, "MP2": 0.44, "CCSD(T)": 0.441}, {"member": "N", "r²SCAN": 0.461, "LDA": 0.46, "PBE0": 0.461, "ωB97M-V": 0.461, "Hartree–Fock": 0.462, "MP2": 0.461, "CCSD(T)": 0.461}, {"member": "O", "r²SCAN": 0.48, "LDA": 0.479, "PBE0": 0.48, "ωB97M-V": 0.48, "Hartree–Fock": 0.48, "MP2": 0.479, "CCSD(T)": 0.48}, {"member": "F", "r²SCAN": 0.497, "LDA": 0.497, "PBE0": 0.497, "ωB97M-V": 0.498, "Hartree–Fock": 0.498, "MP2": 0.497, "CCSD(T)": 0.497}, {"member": "Ne", "r²SCAN": 0.515, "LDA": 0.514, "PBE0": 0.515, "ωB97M-V": 0.515, "Hartree–Fock": 0.515}, {"member": "Na", "r²SCAN": 0.53, "LDA": 0.529, "PBE0": 0.53, "ωB97M-V": 0.53, "Hartree–Fock": 0.53, "MP2": 0.529, "CCSD(T)": 0.529}, {"member": "Mg", "r²SCAN": 0.543, "LDA": 0.542, "PBE0": 0.543, "ωB97M-V": 0.543, "Hartree–Fock": 0.544}, {"member": "Al", "r²SCAN": 0.555, "LDA": 0.554, "PBE0": 0.555, "ωB97M-V": 0.555, "Hartree–Fock": 0.555}, {"member": "Si", "r²SCAN": 0.565, "LDA": 0.564, "PBE0": 0.565, "ωB97M-V": 0.565, "Hartree–Fock": 0.565}, {"member": "P", "r²SCAN": 0.574, "LDA": 0.573, "PBE0": 0.574, "ωB97M-V": 0.574, "Hartree–Fock": 0.575}, {"member": "S", "r²SCAN": 0.583, "LDA": 0.582, "PBE0": 0.583, "ωB97M-V": 0.583, "Hartree–Fock": 0.584, "MP2": 0.583, "CCSD(T)": 0.583}, {"member": "Cl", "r²SCAN": 0.592, "LDA": 0.591, "PBE0": 0.592, "ωB97M-V": 0.592, "Hartree–Fock": 0.593, "MP2": 0.592, "CCSD(T)": 0.592}, {"member": "Ar", "r²SCAN": 0.602, "LDA": 0.6, "PBE0": 0.602, "ωB97M-V": 0.602, "Hartree–Fock": 0.603, "MP2": 0.602, "CCSD(T)": 0.602}, {"member": "K", "r²SCAN": 0.609, "LDA": 0.608, "PBE0": 0.609, "ωB97M-V": 0.609, "Hartree–Fock": 0.61, "MP2": 0.609, "CCSD(T)": 0.609}, {"member": "Ca", "r²SCAN": 0.615, "LDA": 0.614, "PBE0": 0.615, "ωB97M-V": 0.615, "Hartree–Fock": 0.617}, {"member": "Sc", "r²SCAN": 0.62, "LDA": 0.619, "PBE0": 0.62, "ωB97M-V": 0.62, "Hartree–Fock": 0.622, "MP2": 0.619, "CCSD(T)": 0.62}, {"member": "Ti", "r²SCAN": 0.625, "LDA": 0.623, "PBE0": 0.625, "ωB97M-V": 0.625, "Hartree–Fock": 0.626, "MP2": 0.624, "CCSD(T)": 0.625}, {"member": "V", "r²SCAN": 0.629, "LDA": 0.628, "PBE0": 0.629, "ωB97M-V": 0.629, "Hartree–Fock": 0.63, "MP2": 0.628, "CCSD(T)": 0.629}, {"member": "Cr", "r²SCAN": 0.633, "LDA": 0.632, "PBE0": 0.633, "ωB97M-V": 0.633, "Hartree–Fock": 0.634}, {"member": "Mn", "r²SCAN": 0.637, "LDA": 0.636, "PBE0": 0.637, "ωB97M-V": 0.637, "Hartree–Fock": 0.638}, {"member": "Fe", "r²SCAN": 0.64, "LDA": 0.639, "PBE0": 0.64, "ωB97M-V": 0.641, "Hartree–Fock": 0.641}, {"member": "Co", "r²SCAN": 0.644, "LDA": 0.643, "PBE0": 0.644, "ωB97M-V": 0.644, "Hartree–Fock": 0.645}, {"member": "Ni", "r²SCAN": 0.647, "LDA": 0.646, "PBE0": 0.647, "ωB97M-V": 0.648, "Hartree–Fock": 0.648}, {"member": "Cu", "r²SCAN": 0.652, "LDA": 0.651, "PBE0": 0.652, "ωB97M-V": 0.652, "Hartree–Fock": 0.652}, {"member": "Zn", "r²SCAN": 0.657, "LDA": 0.656, "PBE0": 0.657, "ωB97M-V": 0.657, "Hartree–Fock": 0.657}, {"member": "Ga", "r²SCAN": 0.661, "LDA": 0.66, "PBE0": 0.661, "ωB97M-V": 0.661, "Hartree–Fock": 0.662}, {"member": "Ge", "r²SCAN": 0.665, "LDA": 0.665, "PBE0": 0.665, "ωB97M-V": 0.666, "Hartree–Fock": 0.666}, {"member": "As", "r²SCAN": 0.67, "LDA": 0.669, "PBE0": 0.67, "ωB97M-V": 0.671, "Hartree–Fock": 0.671, "MP2": 0.67, "CCSD(T)": 0.671}, {"member": "Se", "r²SCAN": 0.676, "LDA": 0.675, "PBE0": 0.676, "ωB97M-V": 0.676, "Hartree–Fock": 0.677, "MP2": 0.676, "CCSD(T)": 0.676}, {"member": "Br", "r²SCAN": 0.682, "LDA": 0.681, "PBE0": 0.682, "ωB97M-V": 0.682, "Hartree–Fock": 0.683, "MP2": 0.682, "CCSD(T)": 0.682}, {"member": "Kr", "r²SCAN": 0.689, "LDA": 0.688, "PBE0": 0.689, "ωB97M-V": 0.689, "Hartree–Fock": 0.69, "MP2": 0.689, "CCSD(T)": 0.689}, {"member": "Rb", "r²SCAN": 0.694, "LDA": 0.693, "PBE0": 0.694, "ωB97M-V": 0.694, "Hartree–Fock": 0.695, "MP2": 0.694, "CCSD(T)": 0.694}, {"member": "Sr", "r²SCAN": 0.699, "LDA": 0.698, "PBE0": 0.699, "ωB97M-V": 0.699, "Hartree–Fock": 0.7, "MP2": 0.699, "CCSD(T)": 0.699}, {"member": "Y", "r²SCAN": 0.703, "LDA": 0.701, "PBE0": 0.702, "ωB97M-V": 0.703, "Hartree–Fock": 0.704, "MP2": 0.703, "CCSD(T)": 0.703}, {"member": "Zr", "r²SCAN": 0.706, "LDA": 0.705, "PBE0": 0.706, "ωB97M-V": 0.706, "Hartree–Fock": 0.707, "MP2": 0.706, "CCSD(T)": 0.707}, {"member": "Nb", "r²SCAN": 0.71, "LDA": 0.709, "PBE0": 0.71, "ωB97M-V": 0.71, "Hartree–Fock": 0.711, "MP2": 0.71, "CCSD(T)": 0.71}, {"member": "Mo", "r²SCAN": 0.714, "LDA": 0.713, "PBE0": 0.714, "ωB97M-V": 0.714, "Hartree–Fock": 0.715, "MP2": 0.713, "CCSD(T)": 0.714}, {"member": "Tc", "r²SCAN": 0.717, "LDA": 0.716, "PBE0": 0.717, "ωB97M-V": 0.717, "Hartree–Fock": 0.718}, {"member": "Ru", "r²SCAN": 0.721, "LDA": 0.72, "PBE0": 0.721, "ωB97M-V": 0.721, "Hartree–Fock": 0.722}, {"member": "Rh", "r²SCAN": 0.725, "LDA": 0.723, "PBE0": 0.725, "ωB97M-V": 0.725, "Hartree–Fock": 0.726}, {"member": "Pd", "r²SCAN": 0.729, "LDA": 0.728, "PBE0": 0.729, "ωB97M-V": 0.729, "Hartree–Fock": 0.73}, {"member": "Ag", "r²SCAN": 0.733, "LDA": 0.732, "PBE0": 0.733, "ωB97M-V": 0.733, "Hartree–Fock": 0.734}, {"member": "Cd", "r²SCAN": 0.737, "LDA": 0.736, "PBE0": 0.737, "ωB97M-V": 0.738, "Hartree–Fock": 0.738}, {"member": "In", "r²SCAN": 0.741, "LDA": 0.74, "PBE0": 0.741, "ωB97M-V": 0.741, "Hartree–Fock": 0.742}, {"member": "Sn", "r²SCAN": 0.744, "LDA": 0.743, "PBE0": 0.744, "ωB97M-V": 0.745, "Hartree–Fock": 0.746}, {"member": "Sb", "r²SCAN": 0.748, "LDA": 0.746, "PBE0": 0.748, "ωB97M-V": 0.748, "Hartree–Fock": 0.75}, {"member": "Te", "r²SCAN": 0.752, "LDA": 0.75, "PBE0": 0.752, "ωB97M-V": 0.752, "Hartree–Fock": 0.754}, {"member": "I", "r²SCAN": 0.756, "LDA": 0.754, "PBE0": 0.756, "ωB97M-V": 0.756, "Hartree–Fock": 0.758, "MP2": 0.757, "CCSD(T)": 0.757}, {"member": "Xe", "r²SCAN": 0.76, "LDA": 0.758, "PBE0": 0.76, "ωB97M-V": 0.76, "Hartree–Fock": 0.763, "MP2": 0.761, "CCSD(T)": 0.762}, {"member": "Cs", "r²SCAN": 0.761, "LDA": 0.76, "PBE0": 0.762, "ωB97M-V": 0.762, "Hartree–Fock": 0.765, "MP2": 0.763, "CCSD(T)": 0.763}, {"member": "Ba", "r²SCAN": 0.762, "LDA": 0.76, "PBE0": 0.762, "ωB97M-V": 0.763, "Hartree–Fock": 0.765}, {"member": "La", "r²SCAN": 0.761, "LDA": 0.759, "PBE0": 0.761, "ωB97M-V": 0.762, "Hartree–Fock": 0.765}, {"member": "Lu", "r²SCAN": 0.751, "LDA": 0.75, "PBE0": 0.751, "ωB97M-V": 0.751, "Hartree–Fock": 0.751}, {"member": "Hf", "r²SCAN": 0.753, "LDA": 0.752, "PBE0": 0.753, "ωB97M-V": 0.753, "Hartree–Fock": 0.753}, {"member": "Ta", "r²SCAN": 0.756, "LDA": 0.754, "PBE0": 0.755, "ωB97M-V": 0.756, "Hartree–Fock": 0.756}, {"member": "W", "r²SCAN": 0.758, "LDA": 0.757, "PBE0": 0.758, "ωB97M-V": 0.758, "Hartree–Fock": 0.759}, {"member": "Re", "r²SCAN": 0.761, "LDA": 0.76, "PBE0": 0.761, "ωB97M-V": 0.762, "Hartree–Fock": 0.762}, {"member": "Os", "r²SCAN": 0.765, "LDA": 0.763, "PBE0": 0.765, "ωB97M-V": 0.765, "Hartree–Fock": 0.765}, {"member": "Ir", "r²SCAN": 0.768, "LDA": 0.767, "PBE0": 0.768, "ωB97M-V": 0.768, "Hartree–Fock": 0.769}, {"member": "Pt", "r²SCAN": 0.772, "LDA": 0.771, "PBE0": 0.772, "ωB97M-V": 0.772, "Hartree–Fock": 0.773}, {"member": "Au", "r²SCAN": 0.777, "LDA": 0.776, "PBE0": 0.777, "ωB97M-V": 0.777, "Hartree–Fock": 0.777}, {"member": "Hg", "r²SCAN": 0.781, "LDA": 0.78, "PBE0": 0.781, "ωB97M-V": 0.782, "Hartree–Fock": 0.782}, {"member": "Tl", "r²SCAN": 0.785, "LDA": 0.784, "PBE0": 0.785, "ωB97M-V": 0.785, "Hartree–Fock": 0.786}, {"member": "Pb", "r²SCAN": 0.789, "LDA": 0.787, "PBE0": 0.789, "ωB97M-V": 0.789, "Hartree–Fock": 0.79}, {"member": "Bi", "r²SCAN": 0.793, "LDA": 0.791, "PBE0": 0.792, "ωB97M-V": 0.793, "Hartree–Fock": 0.794}], "agreement": {"margin": 0.005, "all methods but Hartree–Fock": {"on_each_member's_sign": {"agree": 70, "disagree": 0}, "on_each_pair's_order": {"agree": 2334, "disagree": 0, "too_close_to_tell": 81}}, "all methods": {"on_each_member's_sign": {"agree": 70, "disagree": 0}, "on_each_pair's_order": {"agree": 2330, "disagree": 0, "too_close_to_tell": 85}}, "LDA against r²SCAN": {"on_each_member's_sign": {"agree": 70, "disagree": 0}, "on_each_pair's_order": {"agree": 2336, "disagree": 0, "too_close_to_tell": 79}, "mean_difference": -0.00113, "mean_absolute_difference_as_percent_of_the_mean_size": 0.2, "mean_absolute_difference_in_changes_between_members_as_percent_of_their_mean_size": 0.3}, "PBE0 against r²SCAN": {"on_each_member's_sign": {"agree": 70, "disagree": 0}, "on_each_pair's_order": {"agree": 2336, "disagree": 0, "too_close_to_tell": 79}, "mean_difference": -2.86e-05, "mean_absolute_difference_as_percent_of_the_mean_size": 0.0, "mean_absolute_difference_in_changes_between_members_as_percent_of_their_mean_size": 0.1}, "ωB97M-V against r²SCAN": {"on_each_member's_sign": {"agree": 70, "disagree": 0}, "on_each_pair's_order": {"agree": 2334, "disagree": 0, "too_close_to_tell": 81}, "mean_difference": 0.000171, "mean_absolute_difference_as_percent_of_the_mean_size": 0.0, "mean_absolute_difference_in_changes_between_members_as_percent_of_their_mean_size": 0.2}, "MP2 against r²SCAN": {"on_each_member's_sign": {"agree": 30, "disagree": 0}, "on_each_pair's_order": {"agree": 424, "disagree": 0, "too_close_to_tell": 11}, "mean_difference": -0.0001, "mean_absolute_difference_as_percent_of_the_mean_size": 0.1, "mean_absolute_difference_in_changes_between_members_as_percent_of_their_mean_size": 0.4}, "CCSD(T) against r²SCAN": {"on_each_member's_sign": {"agree": 30, "disagree": 0}, "on_each_pair's_order": {"agree": 423, "disagree": 0, "too_close_to_tell": 12}, "mean_difference": 0.0002, "mean_absolute_difference_as_percent_of_the_mean_size": 0.0, "mean_absolute_difference_in_changes_between_members_as_percent_of_their_mean_size": 0.3}, "Hartree–Fock against r²SCAN": {"on_each_member's_sign": {"agree": 70, "disagree": 0}, "on_each_pair's_order": {"agree": 2331, "disagree": 0, "too_close_to_tell": 84}, "mean_difference": 0.00101, "mean_absolute_difference_as_percent_of_the_mean_size": 0.2, "mean_absolute_difference_in_changes_between_members_as_percent_of_their_mean_size": 0.6}}}]}